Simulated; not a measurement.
{"formula": "CaI2", "space_group": "P-3m1", "property": "an error bar on a formation energy", "method": {"name": "BEEF-vdW's ensemble, starting from the crystal as relaxed in r²SCAN+rVV10", "program": "VASP 6.6.1", "settings": {"compare": "elements"}, "run_in": "BEEF-vdW", "as_run": ["Energies in BEEF-vdW, by VASP. Each spread is one standard deviation over its ensemble of functionals, with the structures and densities held.", "The crystal was relaxed again in BEEF-vdW, and its volume grew by 11.8%."], "by_quantity": ["formation energy: BEEF-vdW, with its ensemble's spread"], "in_general": "The crystal, its elements and competing phases are relaxed in BEEF-vdW, a trained functional with an ensemble of variants (Wellendorff et al., 2012). Of our 124 nonmagnetic compounds, 65% had a measured enthalpy within one spread. BEEF-vdW's formation enthalpies were 0.18 eV per atom too shallow for insulators, 0.12 for carbides, nitrides and borides, and about right for intermetallics. The spread misses errors that all variants share, as in NiO. VASP gives the energies, their parts, forces and stresses, and ASE makes the ensemble's members from the parts. Our own scripts step the structures to their minima, take differences between phases, and work out the members' spread and shares."}, "notes": ["Energies in BEEF-vdW, by VASP. Each spread is one standard deviation over its ensemble of functionals, with the structures and densities held.", "It wasn't set against any competing phase."], "caution": "Some of these results are doubtful; see the notes after them.", "values": {"formation_energy_in_BEEF-vdW_in_eV_per_atom": "-1.692 (relaxed again to a volume 12% larger than its ground state's)", "spread_of_the_formation_energy_over_BEEF-vdW's_ensemble_in_eV_per_atom": "0.108 (relaxed again to a volume 12% larger than its ground state's)"}, "structure": {"cell": {"a": 4.468, "c": 6.973}, "sites": [["Ca", "1a", 0, 0, 0], ["I", "2d", "1/3", "2/3", 0.2541]], "relaxed_in": "r²SCAN+rVV10", "starting_structure": "a calculated one from the Materials Project"}, "notes_on_the_results": {"notes": ["The crystal was relaxed again in BEEF-vdW, and its volume grew by 11.8%.", "Formation energy: −1.692 eV per atom, with a spread of 0.108, from fcc Ca (space group Fm-3m) and solid I₂ (space group Cmce).", "In BEEF-vdW the crystal relaxed again to a volume 12% larger than its ground state's. So a difference from a value for the ground state's structure may be partly the structure's."], "on_the_method": {"uncertainty_of_the_calculation": {"formation energy": "0.11 eV per atom"}}}, "run_times": {"this_calculation": ["VASP, BEEF-vdW single point (3 atoms, 48 k-points, light settings): 10 s on 16 vCPUs (Intel Xeon).", "The learned potential PET-OMat, finite-difference Hessian to precondition DFT's relaxation, 2 runs (3 atoms): 10 to 11 s each on 4 vCPUs (AMD EPYC).", "VASP, BEEF-vdW relaxation, 2 runs (3 atoms): 70 s (48 k-points, 5 steps) and 89 s (196 k-points, 3 steps) on 16 vCPUs (AMD EPYC).", "VASP, BEEF-vdW single point with its error ensemble, 3 runs: from 15 s (1 atom, 14×14×14 k-mesh) to 33 s (3 atoms, 196 k-points) on 16 vCPUs (AMD EPYC), summing to 75 s.", "Together these used 66 vCPU-minutes."]}}